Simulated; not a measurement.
{"formula": "Ba3MgAg", "space_group": "Cmcm", "property": "plasma frequency and Fermi velocity", "method": {"name": "r²SCAN", "program": "The DFT code and BoltzTraP2 26.3.1", "known_error": "In our tests on 28 metals, its plasma frequencies missed the measured ones by 13% in the median and were mostly too high, most of all in the magnets Fe and FeSn, at 1.7 and 2.6 times the measured."}, "notes": ["BoltzTraP2 interpolated the bands from 2692 irreducible k-points. The sums over the Fermi surface are at 300 K, without spin–orbit coupling. The plasma frequency is Drude's, unscreened. All electrons are taken to have one mean free path λ, which isn't calculated. Correlations that make electrons heavier are left out.", "These are the figures of the magnetic order that is given, and can change much with that order."], "caution": "The crystal's structure or ground state is in some doubt; see the notes after the results.", "structure": {"cell": {"a": 6.015, "b": 24.159, "c": 5.997}, "sites": [["Ba", "4c", 0, 0.0752, 0.25], ["Ba", "4c", 0, 0.2497, 0.25], ["Ba", "4c", 0, 0.4226, 0.25], ["Mg", "4c", 0, 0.8403, 0.25], ["Ag", "4c", 0, 0.6617, 0.25]], "relaxed_in": "r²SCAN", "starting_structure": "a calculated one from the Alexandria database"}, "values": {"plasma_frequency_eV": 2.18, "rms_fermi_velocity_1e5_m_per_s": 3.1, "resistivity_times_mean_free_path_1e-16_ohm_m2": 34.2, "lowest_plasma_frequency_eV": 1.44, "highest_plasma_frequency_eV": 2.49, "resistivity_times_mean_free_path_along_best_axis_1e-16_ohm_m2": 26.9, "resistivity_times_mean_free_path_along_worst_axis_1e-16_ohm_m2": 68.6}, "ground_state": {"method": "r²SCAN", "program": "dft", "energy_above_hull_meV_per_atom": null, "magnetic_order": "antiferromagnetic"}, "notes_on_the_results": {"notes": ["The plasma frequency is 2.49 eV along c, 2.45 along a and 1.44 along b, with a root mean square of 2.18. On their own k-mesh, these sums have 0.83 states per eV and atom at the Fermi level.", "The resistivity times λ is 26.9 × 10⁻¹⁶ Ω m² along c, 27.9 along a and 68.6 along b, with a harmonic mean of 34.2.", "The remaining notes are on the crystal's structure and ground state.", "The spin density's absolute value adds up to 1.12 μB per formula unit, and the moments within atomic spheres, without their signs, to 0.11. Before it's relaxed, this state lies 3.5 meV per atom below the one without spin, and 3.6 on a finer k-mesh. Another pattern of the spins is too close in energy to rank, so the pattern is in doubt, and with it the bands near the Fermi level. DFT often gives a metal weak moments that the real one lacks, so this one's may not be real.", "In its magnetic order, a distortion strains the crystal by up to 0.4% and shifts atoms by up to 0.02 Å, which is averaged out in the structure that is given.", "The energy above the hull has no value, since the competing phases weren't searched for spins that no one atom holds, which could lower them too."]}, "run_times": {"this_property": ["r²SCAN single point with band energies, 16 runs (20 atoms, 98 k-points, spin-polarised): from 4.0 min (bands at 320 k-points) to 11 min (bands at 322 k-points) on 16 vCPUs (Intel Xeon), summing to 1.7 h.", "BoltzTraP2, band interpolation and Boltzmann transport, 5 runs (20 atoms, 26 bands): from 4 s (338 irreducible k-points) to 48 s (2,692 irreducible k-points) on 4 vCPUs, summing to 78 s.", "Together these used 28 vCPU-hours."]}}